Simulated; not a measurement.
{"formula": "RbSr2Cr2F11", "space_group": "I4/mmm", "property": "orbital make-up of the electronic states", "method": {"name": "r²SCAN+U (U = 1 eV on Cr), with Löwdin's projections of the states", "program": "our DFT code", "known_error": "In our tests on eleven compounds of Cr to Ni, VASP's U, which acts on other orbitals than our DFT code's, gave the d states 1 to 9 points more of the valence edge, in one made the lowest empty state another band's, and moved the d states' centre up by up to 0.4 eV and the anion's p down by up to 0.6 in the five where those were compared, while another choice of orbitals often changes a share by 10 to 60% of itself."}, "notes": ["Our DFT code projects the states on free atoms' orbitals, made orthogonal by Löwdin's method, and our own script averages over energy, so counts and shares are approximate.", "A shell's centre is the mean energy of the middle 80% of its filled states, over all its element's atoms, and its marks are the means around their 10% and 90% points. Its count includes its share of the bonds, so a formally empty shell has one too.", "What a shell has below the lowest energy that is counted, as in the 2s bands of N, O and F, is left out, so its count can be short.", "Energies are from the valence-band top, and states are counted down to −12 eV, or −17 for Rb 4p. A shell may have gaps between its marks, so its centre is a mean and needn't be a level. Weight in a distant band can pull a mark far out, and the centre too.", "The U lowers the filled states of the shell that it acts on and raises the empty ones, so these figures depend on its size.", "The shares of the highest filled and the lowest empty state are means over any states that are degenerate with them. Those within 0.3 eV can differ, since a flatter band nearby can outweigh that state.", "The rest of the states lies in shells that aren't named, such as most elements' outer s, or in no orbital, as between the atoms. Most metals' empty p shells aren't projected on, so their neighbours' counts and shares take in part of that weight.", "The empty d shell of Sr is projected on for the shares, and not for the counts.", "The d shell of Sr is wide enough to take in part of the neighbours' states, so its weight in the filled states can be too high.", "These states are calculated without spin–orbit coupling, which would split Rb 4p.", "The remaining notes are on the crystal's structure and ground state.", "In our tests on five chlorides and bromides, the gap in r²SCAN with a U was up to 1.5 eV too narrow. We have tested no fluoride, whose gap may be several eV too narrow.", "r²SCAN+U can choose the wrong magnetic order, or give one to a crystal that really has none."], "structure": {"cell": {"a": 5.726, "c": 14.971}, "sites": [["Rb", "2a", 0, 0, 0], ["Sr", "4d", 0, 0.5, 0.25], ["Cr", "4e", 0, 0, 0.3727], ["F", "2b", 0, 0, 0.5], ["F", "4e", 0, 0, 0.2472], ["F", "16m", 0.2343, 0.2343, 0.3624]], "relaxed_in": "r²SCAN+U (U = 1 eV on Cr)", "starting_structure": "a calculated one, made by putting other elements into a structure from the Materials Project or the Crystallography Open Database and relaxing it with the learned potential PET-OMat"}, "values": {"filled_shells": {"Rb 4p": {"electrons_per_atom": 6.0, "centre_eV": -8.49, "lower_mark_eV": -8.5, "upper_mark_eV": -8.4}, "Cr 3d": {"electrons_per_atom": 3.9, "centre_eV": -2.02, "lower_mark_eV": -5.1, "upper_mark_eV": 0.0}, "F 2p": {"electrons_per_atom": 5.7, "centre_eV": -3.59, "lower_mark_eV": -5.0, "upper_mark_eV": -2.5}}, "shares_within_0.3_eV_of_the_valence_band_top_percent": {"Cr 3d": 71, "F 2p": 25, "Sr 4d": 1, "the rest": 3}, "shares_within_0.3_eV_of_the_conduction_band_bottom_percent": {"Cr 3d": 74, "F 2p": 18, "the rest": 7}, "shares_of_the_highest_filled_state_percent": {"Cr 3d": 70, "F 2p": 27, "Sr 4d": 1, "the rest": 2}, "shares_of_the_lowest_empty_state_percent": {"Cr 3d": 76, "F 2p": 14, "Sr 4d": 1, "the rest": 9}}, "ground_state": {"method": "r²SCAN+U", "program": "our DFT code", "energy_above_hull_meV_per_atom": 4, "magnetic_order": "antiferromagnetic"}, "notes_on_the_results": {"notes": ["The highest energy at which Rb 4p holds most of the states is −8.39 eV, and the next band begins 2.35 eV above that."]}, "run_times": {"this_property": ["Our DFT code, r²SCAN+U single point with density of states, 2 runs (16 atoms, 5×5×5 k-mesh, 11×11×11 k-mesh for the density of states, spin-polarised): 2.1 to 2.2 min each on 16 vCPUs (Intel Xeon).", "Of these, the runs added for the analysis of the shells (methods run: r²SCAN+U) used 33 vCPU-minutes.", "Of these, the runs added for the analysis of the band edges (methods run: r²SCAN+U) used 35 vCPU-minutes.", "A calculation may also rest on runs that weren't added for it."]}}